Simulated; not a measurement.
{"formula": "Cs2AgAmI6", "space_group": "Fm-3m", "property": "magnetic ground state among collinear orders", "method": {"name": "r²SCAN+rVV10", "program": "dft", "known_error": "On compounds of Ce, Yb and the actinides in our tests, it told rightly whether a magnet has a net moment or is an antiferromagnet in 29 of 41, and gave moments to 30 of 43 that have no magnetic order."}, "notes": ["The moments are spins alone, and a site's is that within a sphere whose radius is about 0.4 of its atom's shortest bond.", "The values with spin–orbit coupling rest on a further run, with no atom moved and the spins started along c. All the others leave it out.", "The polarisation is averaged over about 0.1 eV.", "Nearly all the compounds of Am from which the hull is built are copies of like elements' compounds, so a missing competing phase is likelier than usual.", "A partly filled 5f shell has several states in r²SCAN, and a calculation can end in one that is up to 0.1 eV per atom above the lowest, with another gap and another ranking of the magnetic orders. In our tests against measurement, r²SCAN bound trivalent americium too weakly, by about 0.8 eV for each Am atom, and tetravalent by 0.4. So it can make americium divalent where it really isn't.", "The moments on americium are the spins alone, without the orbital moment. In trivalent americium, the usual kind, the orbital moment cancels the spin, so americium may really have no moment.", "Without a U, r²SCAN+rVV10 can turn an insulating oxide or halide with moments into a metal.", "r²SCAN+rVV10 can give a metal moments that are too large, or that the real one lacks, and can choose the wrong order."], "caution": "Some of these results are doubtful; see the notes after them.", "values": {"magnetic_order": "ferromagnetic", "kind_of_order_is_decided_in_this_method": false, "net_moment_μB_per_formula_unit": 6.0, "magnetisation_T": 0.16, "site_moments_μB": {"Ag": -0.04, "Am": 6.09, "I": -0.04}, "spin_polarisation_at_fermi_level_percent": 100, "whole_band_gap_of_the_insulating_spin_eV": 3.25, "with_spin_orbit": {"sizes_of_spin_moments_μB": {"Am": 5.88}, "net_spin_moment_μB_per_formula_unit": 5.88}, "without_it_on_the_same_k_points": {"sizes_of_spin_moments_μB": {"Am": 6.1}, "net_spin_moment_μB_per_formula_unit": 6.0}, "list_of_orders_from_another_structure_or_filling": [{"order": "spins opposed in 7/12 of the Am–Am pairs at 8.52 Å", "energy_meV_per_magnetic_atom": -10.8}, {"order": "parallel spins", "energy_meV_per_magnetic_atom": 0}, {"order": "spins opposed in 2/3 of the Am–Am pairs at 8.52 Å", "energy_meV_per_magnetic_atom": 6.4}, {"order": "spins opposed in half of the Am–Am pairs at 8.52 Å", "energy_meV_per_magnetic_atom": 11.2}]}, "structure": {"cell": {"a": 12.061}, "sites": [["Cs", "8c", 0.25, 0.25, 0.25], ["Ag", "4a", 0, 0, 0], ["Am", "4b", 0.5, 0.5, 0.5], ["I", "24e", 0.2461, 0, 0]], "relaxed_in": "r²SCAN+rVV10", "starting_structure": "a guess, made by putting other elements into another crystal's structure, with its cell estimated from like compounds, by learned potentials and a fit to DFT's volumes"}, "ground_state": {"method": "r²SCAN+rVV10", "program": "dft", "energy_above_hull_meV_per_atom": 19}, "notes_on_the_results": {"notes": ["By their coarse meshes of k-points, the list's energies can be several meV off.", "The runs in the list of orders had another structure, spin state or filling of the orbitals than the ground state, so their energies don't measure the coupling of its spins.", "The magnetic order is undecided, since the lowest states are too close to rank with confidence. One of them has opposed spins and no net moment, and the values are for another.", "This is the lowest state found from eight collinear starts. The list's distances and energies, per Am, are from rougher runs with fewer k-points, on the structure to which parallel spins first relaxed. With the two compared states relaxed and with the full k-points, the best other state lies 3.1 meV per Am higher.", "Parallel spins gain 24 meV per Am on leaving the crystal's symmetry, under which the electrons share a degenerate level's orbitals equally. That comes from filling some of those orbitals rather than others, together with the distortion, and mostly from the filling if the atoms hardly move.", "Spin–orbit coupling, which the search of orders leaves out, splits an f shell's levels by itself, so the real crystal may gain nothing by distorting.", "A distortion to a lower symmetry strains the crystal by up to 1.4% and shifts atoms by up to 0.03 Å, which is averaged out in the structure that is given.", "It is a half-metal, with its gap in the minority spin. r²SCAN puts the filled 5f levels of americium too high and the empty ones too low, which can close a gap, and then makes its magnetic order and spin polarisation unreliable."]}}